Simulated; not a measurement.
{"formula": "Na3MgCo2O6", "space_group": "C2", "property": "refractive index and optical absorption", "method": {"name": "r²SCAN+U by independent particles, moved to HSE06's gap, without excitons, local fields, phonons or spin–orbit coupling", "program": "dft", "known_error": "We have no test on magnets, and in our tests on 54 other crystals with direct gaps over 1.2 eV, it missed the refractive index measured below the gap by 3% on average."}, "notes": ["In a magnet one shift for all transitions is crude, and those within an ion's own shell, which colour many such crystals, are missing.", "The onsets share the error of HSE06's gap. In our tests on 44 magnetic insulators of 3d metals, HSE06 missed the measured gap, mostly an edge of absorption, by 0.7 eV on average, and was usually too wide.", "The remaining notes are on the crystal's structure and ground state.", "The crystal's structure is within 0.1 Å of space group C2/m.", "In our tests on oxides, the gap in r²SCAN with a U missed measured ones by 0.5 eV on average, and was about as often too wide as too narrow.", "r²SCAN+U can choose the wrong magnetic order, or give one to a crystal that really has none.", "With a U, an order of the d orbitals can distort a crystal far more than it really does."], "structure": {"cell": {"a": 5.063, "b": 8.778, "c": 5.508, "beta": 107.92}, "sites": [["Na", "2a", 0, 0, 0], ["Na", "2a", 0, 0.3292, 0], ["Na", "2a", 0, 0.6665, 0], ["Mg", "2b", 0, 0.1651, 0.5], ["Co", "2b", 0, 0.4984, 0.5], ["Co", "2b", 0, 0.832, 0.5], ["O", "4c", 0.2144, 0.6625, 0.6951], ["O", "4c", 0.2367, 0.3419, 0.6944], ["O", "4c", 0.2448, 0.9908, 0.6942]], "relaxed_in": "r²SCAN+U (U = 2.3 eV on Co)", "starting_structure": "a guess, made by putting other elements into another crystal's structure, and relaxing or resizing it with learned potentials"}, "values": {"refractive_index_at_long_wavelengths": 2.17, "electronic_permittivity": 4.69, "refractive_index_at_589_nm": 2.31, "refractive_index_at_589_nm_by_polarisation": {"perpendicular to the ab plane": 2.11, "at 20° from b": 2.4, "at 20° from a": 2.42}, "birefringence_at_long_wavelengths": 0.244, "birefringence_at_589_nm": 0.313, "abbe_number": 8.9, "onset_of_direct_absorption_at_1_per_μm_eV": 3.01, "onset_above_band_gap_eV": 0.08, "onset_of_direct_absorption_at_10_per_μm_eV": 3.16, "direct_absorption_at_589_nm_per_μm": 0, "efficiency_of_an_ideal_solar_cell_0.5_μm_thick_by_direct_absorption_percent": 4.5}, "ground_state": {"method": "r²SCAN+U", "program": "dft", "energy_above_hull_meV_per_atom": 0, "magnetic_order": "antiferromagnetic"}, "notes_on_the_results": {"notes": ["Every transition is moved up by 1.20 eV, which makes the least direct gap 2.95 eV, as in HSE06. That is also its band gap, to within 0.02 eV.", "The transition across r²SCAN+U's least direct gap is weak: its Kane energy 2|p|²/m is 0.04 eV, as a mean over polarisations. The first transition at that point whose mean Kane energy is 1 eV or more lies 2.17 eV higher.", "Some polarisation reaches 1 per μm at 2.97 eV, and at 3.07 eV all of them do, a spread of 0.11 eV. The first polarisation lies at 55° from b and the last at 31° from b, 80° apart.", "Up to 10 eV, the mean ε₂, smoothed by 0.1 eV, has 5 peaks, of which the lowest in energy and the most prominent are 3.0 at 3.4 eV, 5.3 at 4.2 eV, 5.8 at 5.1 eV and 7.3 at 5.7 eV.", "Sunlight (AM1.5G) offers 2.2 mA/cm² above the band gap of 2.94 eV, of which a film 500 nm thick on a mirror, with no reflection at its front, absorbs 1.9. With only the radiative loss of a perfect absorber with that gap, a film's efficiency would be 4.5%.", "The remaining notes are on the crystal's structure and ground state.", "The crystal's relaxation began in space group C2/m with 12 atoms in the primitive cell, and didn't keep that symmetry."]}, "run_times": {"this_property": ["HSE06 single point with band energies (24 atoms, 32 k-points, bands at 5 k-points, spin-polarised): 1.8 min on 16 vCPUs (AMD EPYC).", "r²SCAN+U single point with independent-particle optics (24 atoms, 192 k-points, 185 bands, k·p interpolation between the k-points, spin-polarised): 2.5 min on 16 vCPUs (AMD EPYC).", "r²SCAN+U single point with independent-particle optics (24 atoms, 192 k-points, 1 k-point for the optics, 52 empty bands, spin-polarised): 7.8 min on 16 vCPUs (Intel Xeon).", "Together these used 3.2 vCPU-hours."]}}